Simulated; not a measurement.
{"formula": "Ir2In2Ga", "space_group": "Ibam", "property": "optical response and colour of a metal", "method": {"name": "r²SCAN", "program": "dft", "known_error": "In our tests on 21 metals, its reflectance near 633 nm missed the measured one by 4 percentage points in the median, but by 19 to 28 in copper, TiN and AuAl₂, and in an earlier test by 38 in VN."}, "notes": ["The spectrum is that of independent particles, without local fields or spin–orbit coupling. The free electrons' damping isn't calculated, but taken as 0.1 eV. The transitions between bands are smeared by 0.1 eV, and their lifetimes, which would smooth peaks and dips, are left out.", "A reflectance is a flat surface's at normal incidence, and the colour is that of its mirror reflection in daylight. They and ε are means over polarisations. The film is free-standing and has that mean ε, and the sunlight is AM1.5G. The sphere is far smaller than the wavelength, and a value for a range is a mean over photon energy.", "The lowest plasmon is taken as the first energy at which ε₁ rises through zero with an ε₂ under 2, or under 5 if that zero is sharp. The strongest peak of energy loss can lie far higher. Over 8 eV ε₁ often grazes zero, so the plasmon can be many eV wide, and another zero could have counted. Its energy hasn't been tested against measurement."], "caution": "The crystal's structure or ground state is in some doubt; see the notes after the results.", "values": {"unscreened_plasma_energy_of_free_electrons_eV": 3.84, "least_unscreened_plasma_energy_over_polarisations_eV": 2.92, "polarisation_of_plasmon_and_onset": "along c", "lowest_plasmon_eV": 14.54, "interband_onset_eV": null, "reflectance_percent": {"450 nm": 38, "550 nm": 43, "633 nm": 46, "650 nm": 47}, "permittivity_at_633_nm": {"ε1": 4.2, "ε2": 14}, "interband_ε2": {"0.5 eV": 57, "0.75 eV": 43, "1 eV": 24, "1.25 eV": 16, "1.5 eV": 13, "2 eV": 14, "3 eV": 9.9, "5 eV": 12}, "colour_CIELAB": {"L*": 72, "a*": 1, "b*": 5, "C*": 5}, "sunlight_absorbed_by_an_opaque_piece_percent": 48, "daylight_through_a_10_nm_film_percent": 32, "width_of_hyperbolic_range_eV": 0.0, "absorption_of_a_small_sphere_in_water_um2_per_um3": {"400 to 700 nm": 17, "700 to 1350 nm": 7.2}, "mean_interband_ε2_from_800_to_2500_nm": 28}, "structure": {"cell": {"a": 6.779, "b": 10.612, "c": 5.028}, "sites": [["Ir", "8j", 0.1973, 0.4281, 0], ["In", "8j", 0.1576, 0.6916, 0], ["Ga", "4a", 0, 0, 0.25]], "relaxed_in": "r²SCAN", "starting_structure": "a calculated one from the Alexandria database"}, "ground_state": {"method": "r²SCAN", "program": "dft", "energy_above_hull_meV_per_atom": 89, "magnetic_order": "none"}, "notes_on_the_results": {"notes": ["The free electrons' plasma energy is 3.84 eV (2.9 along a, 3.0 along b and 5.2 along c). The plasmon is given for light polarised along c, where the crystal conducts best. That polarisation's ε₁ first rises through zero at 2.19 eV, but with an ε₂ of 6.7 that is too damped to count as a plasmon. The lowest zero that is sharp, or has little loss, is the plasmon at 14.54 eV.", "Up to 8 eV, the mean ε₂ of the transitions between bands has a local peak of 13 at 4.8 eV. For light polarised along c, the ε₂ of the transitions between bands is already over 1 at 0.3 eV, the lowest energy that is looked at, so no onset is given. A clear window, in which it stays under 1 just above the plasmon, is looked for only where the plasmon lies under 5 eV.", "At 633 nm, by axis, ε is 10 + 20i along a, 5.0 + 14i along b and −2.6 + 7.9i along c. Depending on the polarisation, it reflects 49% along a, 44% along b and 47% along c, a contrast of 5 points.", "The absorption of a small sphere of it in water has no strong, clear peak between 0.5 and 5 eV, but rises to 37 μm² per μm³ by 5 eV. The sphere's plasmon needs ε₁ near −3.5 and a small ε₂.", "From 0.60 eV to 2.18 eV, ε₁ is negative for one polarisation and positive for another, and that is the widest of several such stretches. But to count as hyperbolic it has to be larger in size than ε₂ in both, and no such range is 0.05 eV wide. Within that stretch it comes nearest at 1.66 eV, where ε is 11 + 15i along a, 4.3 + 15i along b and −5.8 + 8.2i along c.", "The remaining notes are on the crystal's structure and ground state.", "The crystal lies 89 meV per atom above another structure of this formula, one from Alexandria in space group Immm."]}, "run_times": {"this_property": ["r²SCAN single point with independent-particle optics (10 atoms, 320 k-points, 160-point k-mesh for the optics, 149 bands, k·p interpolation between the k-points): 3.5 min on 4 vCPUs (Intel Xeon)."]}}